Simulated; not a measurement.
{"formula": "As2O3", "space_group": "P2_1", "property": "orbital make-up of the electronic states", "method": {"name": "r²SCAN+rVV10, with Löwdin's projections of the states", "program": "our DFT code", "known_error": "In our tests on 61 crystals, our DFT code and VASP agreed within 0.05 eV on a centre and 1 point on a share nine times in ten, but another choice of orbitals often changes a share by 10 to 60% of itself, and typically moves a centre by 0.1 eV, or by 0.3 for an early metal's d and 0.7 for a metal's p."}, "notes": ["Our DFT code projects the states on free atoms' orbitals, made orthogonal by Löwdin's method, and our own script averages over energy, so counts and shares are approximate.", "A shell's centre is the mean energy of the middle 80% of its filled states, over all its element's atoms, and its marks are the means around their 10% and 90% points. Its count includes its share of the bonds, so a formally empty shell has one too.", "What a shell has below the lowest energy that is counted, as in the 2s bands of N, O and F, is left out, so its count can be short.", "Energies are from the valence-band top, and states are counted down to −12 eV, or −17 for As 4s. A shell may have gaps between its marks, so its centre is a mean and needn't be a level. Weight in a distant band can pull a mark far out, and the centre too.", "The shares of the highest filled and the lowest empty state are means over any states that are degenerate with them. Those within 0.3 eV can differ, since a flatter band nearby can outweigh that state.", "The rest of the states lies in shells that aren't named, such as most elements' outer s, or in no orbital, as between the atoms.", "The remaining notes are on the crystal's structure and ground state.", "The gap in r²SCAN+rVV10 is typically 20 to 30% too narrow, by our tests."], "caution": "The crystal's structure or ground state is in some doubt; see the notes after the results.", "values": {"filled_shells": {"As 4s": {"electrons_per_atom": 1.4, "centre_eV": -7.31, "lower_mark_eV": -11.7, "upper_mark_eV": -1.0}, "As 4p": {"electrons_per_atom": 1.7, "centre_eV": -4.15, "lower_mark_eV": -7.3, "upper_mark_eV": -1.0}, "O 2p": {"electrons_per_atom": 4.9, "centre_eV": -3.68, "lower_mark_eV": -8.2, "upper_mark_eV": -1.4}}, "shares_within_0.3_eV_of_the_valence_band_top_percent": {"O 2p": 52, "As 4p": 25, "As 4s": 20, "the rest": 2}, "shares_within_0.3_eV_of_the_conduction_band_bottom_percent": {"As 4p": 66, "O 2p": 14, "As 4s": 3, "the rest": 18}, "shares_of_the_highest_filled_state_percent": {"O 2p": 51, "As 4p": 26, "As 4s": 21, "the rest": 2}, "shares_of_the_lowest_empty_state_percent": {"As 4p": 66, "O 2p": 13, "As 4s": 3, "the rest": 17}}, "structure": {"cell": {"a": 8.213, "b": 4.505, "c": 8.839, "beta": 102.72}, "sites": [["As", "2a", 0.0805, -0.0198, 0.1238], ["As", "2a", 0.1321, 0.4247, 0.5623], ["As", "2a", 0.368, 1.116, 0.9393], ["As", "2a", 0.4197, 0.5, 0.376], ["O", "2a", 0.0462, 0.7974, 0.9373], ["O", "2a", 0.0733, 0.8062, 0.5356], ["O", "2a", 0.2182, 0.3738, 0.3923], ["O", "2a", 0.2785, 0.1236, 0.1088], ["O", "2a", 0.4601, 0.6737, 0.5658], ["O", "2a", 0.4296, 0.4973, 0.9553]], "relaxed_in": "r²SCAN+rVV10", "starting_structure": "a calculated one from the Materials Project"}, "ground_state": {"method": "r²SCAN+rVV10", "program": "our DFT code", "energy_above_hull_meV_per_atom": 11, "magnetic_order": "none"}, "notes_on_the_results": {"notes": ["The remaining notes are on the crystal's structure and ground state.", "The crystal's relaxation moved far from the starting structure.", "The crystal lies 11 meV per atom above another structure of this formula, a measured one (COD 9009693) in space group P2_1/c."]}, "run_times": {"this_property": ["Our DFT code, r²SCAN+rVV10 single point with density of states (20 atoms, 54 k-points, 588-point k-mesh for the density of states): 65 s on 16 vCPUs (AMD EPYC)."]}}